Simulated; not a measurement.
{"formula": "ZnS", "space_group": "F-43m", "property": "the optical frequencies, with the atoms that move in each", "method": {"name": "lattice dynamics at Γ, starting from the crystal as relaxed in vdW-DF-cx", "program": "VASP 6.6.1", "run_in": "vdW-DF-cx", "as_run": ["VASP calculated the vibrations at Γ from displacements in vdW-DF-cx, for the relaxed crystal."], "in_general": "The harmonic frequencies at the zone centre of the primitive cell are calculated in the ground state's own method and magnetic order, for a metal or an insulator. They leave out the longitudinal shift, anharmonicity and the rest of the zone, so they can't show that a crystal is stable. Against 15 or more crystals' measurements, r²SCAN's and HSE06's highest frequency was typically 2 or 3% off, more if soft. Our DFT code gives the force constants, or VASP the forces on displaced atoms, from which our own scripts take them. The scripts impose the crystal's symmetry and the acoustic sum rule, and find the modes."}, "notes": ["VASP calculated the vibrations at Γ from displacements in vdW-DF-cx, for the relaxed crystal."], "values": {"lowest_optical_vibration_at_Γ_in_cm⁻¹": 276, "highest_vibration_at_Γ_without_the_longitudinal_shift_in_cm⁻¹": 276}, "structure": {"cell": {"a": 5.373}, "sites": [["Zn", "4a", 0, 0, 0], ["S", "4c", 0.25, 0.25, 0.25]], "relaxed_in": "vdW-DF-cx", "starting_structure": "a measured one from the Crystallography Open Database"}, "notes_on_the_results": {"notes": ["Optical vibrations at Γ in cm⁻¹: 276 (×3). Its kinetic energy is 67% S and 33% Zn. In a polar crystal these are the transverse frequencies.", "Each element's frequency in cm⁻¹, if one of its atoms moved in every primitive cell, all in step, with the other atoms held, as a root mean square over sites and directions: Zn 158 and S 226. That leaves out the forces between an atom and its own copies, the nearest 3.8 Å away, so an atom that moved alone could be far faster. The root mean square of all the frequencies at Γ, with the three acoustic ones as zero, is 195 cm⁻¹."]}, "run_times": {"this_calculation": ["VASP, vdW-DF-cx forces in one displaced cell for Γ phonons, 2 runs (2 atoms, 7×7×7 k-mesh): 23 to 42 s each on 16 vCPUs (AMD EPYC)."]}}